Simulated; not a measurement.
{"formula": "Y3Ni6Al2", "space_group": "Im-3m", "property": "electron–phonon coupling and superconductivity", "method": {"name": "Harmonic phonons and their coupling to the electrons by linear response in r²SCAN, without spin–orbit coupling, and then the isotropic Eliashberg equations, with an assumed μ* of 0.13, the conventional value (arXiv:cond-mat/9604124), which we take at the phonons' root mean square energy", "program": "dft", "known_error": "In our tests on 39 superconductors it gave 0.3 to 5.5 times the measured transition temperature, and typically 1.3 times, on 20 its λ was typically 1.5 times the value inferred from experiment, and a few metals that hardly superconduct, or don't, got transitions of up to 12 K."}, "notes": ["The mesh of phonons stands for a supercell 15 Å wide. The electrons' smearing of 0.4 eV, with which the phonons were calculated, can hide a weak charge-density wave. For the sums over the Fermi surface, the phonons and their coupling were interpolated onto a much denser mesh.", "A transition temperature of zero means that none was found down to 0.1 K."], "caution": "Some of these results are doubtful; see the notes after them.", "values": {"electron_phonon_coupling_lambda": 0.29, "lambda_by_the_element_that_moves": {"Y": 0.09, "Ni": 0.14, "Al": 0.06}, "three_lowest_branches_share_of_lambda_percent": 7, "most_strongly_coupled_share_of_the_zone_that_gives_half_of_lambda_percent": 46, "superconducting_temperature_K": 0.0, "superconducting_temperature_at_other_mu_star_K": {"0.10": 0, "0.16": 0}, "superconducting_temperature_anisotropic_K": 0.0, "sommerfeld_coefficient_with_phonon_enhancement_mJ_per_K2_per_mol_of_formula_units": 17, "states_of_both_spins_at_fermi_level_per_eV_per_atom": 0.51, "plasma_energy_eV": 2.2, "root_mean_square_fermi_speed_1e6_m_per_s": 0.24, "coupling_weighted_logarithmic_mean_phonon_energy_meV": 19, "coupling_weighted_root_mean_square_phonon_energy_meV": 22, "lambda_times_mean_square_phonon_energy_meV2": 130, "phonon_energy_below_which_half_of_lambda_lies_meV": 19, "highest_phonon_energy_meV": 43}, "structure": {"cell": {"a": 8.882}, "sites": [["Y", "12e", 0.2942, 0, 0], ["Ni", "24h", 0, 0.3332, 0.3332], ["Al", "8c", 0.25, 0.25, 0.25]], "relaxed_in": "r²SCAN", "starting_structure": "a measured one from the Crystallography Open Database"}, "ground_state": {"method": "r²SCAN", "program": "dft", "energy_above_hull_meV_per_atom": 0, "magnetic_order": "none"}, "notes_on_the_results": {"notes": ["The density of states is averaged over much less than 0.1 eV, and a mean over that range differs from it.", "With an eighth of the points on the mesh for the Fermi surface, λ comes out 3% higher. The full mesh's density of states is within 3% of the converged one. The phonons' own mesh wasn't refined."]}, "run_times": {"this_property": ["r²SCAN single point, 2 runs (22 atoms): 11 s (3×3×3 k-mesh) and 25 s (7×7×7 k-mesh) on 4 vCPUs (AMD EPYC).", "r²SCAN relaxation (22 atoms, 5×5×5 k-mesh, 2 steps): 8 s on 16 vCPUs (AMD EPYC).", "r²SCAN DFPT electron–phonon coupling with its ground state, Boltzmann resistivity and Eliashberg equations (22 atoms, 4×4×4 k-mesh, 2×2×2 q-mesh, 12×12×12 fine k- and q-mesh): 3.8 h on 60 vCPUs (AMD EPYC).", "Together these used 230 vCPU-hours."]}}